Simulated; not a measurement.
{"formula": "Ta6CrGa2", "space_group": "P-62m", "property": "optical response and colour of a metal", "method": {"name": "r²SCAN", "program": "dft", "known_error": "In our tests on 21 metals, its reflectance near 633 nm missed the measured one by 4 percentage points in the median, but by 19 to 28 in copper, TiN and AuAl₂, and in an earlier test by 38 in VN."}, "notes": ["The spectrum is that of independent particles, without local fields or spin–orbit coupling. The free electrons' damping isn't calculated, but taken as 0.1 eV. The transitions between bands are smeared by 0.1 eV, and their lifetimes, which would smooth peaks and dips, are left out.", "A reflectance is a flat surface's at normal incidence, and the colour is that of its mirror reflection in daylight. They and ε are means over polarisations. The film is free-standing and has that mean ε, and the sunlight is AM1.5G. The sphere is far smaller than the wavelength, and a value for a range is a mean over photon energy.", "The lowest plasmon is taken as the first energy at which ε₁ rises through zero with an ε₂ under 2, or under 5 if that zero is sharp. The strongest peak of energy loss can lie far higher. Over 8 eV ε₁ often grazes zero, so the plasmon can be many eV wide, and another zero could have counted. Its energy hasn't been tested against measurement.", "The remaining notes are on the crystal's structure and ground state.", "r²SCAN puts the magnetic metals Cr, Fe and Co too low in energy beside many of their compounds, so one that has been made can seem unstable, most of all where that element is among its competing phases."], "structure": {"cell": {"a": 7.345, "c": 3.214}, "sites": [["Ta", "3f", 0.3994, 0, 0], ["Ta", "3g", 0.7414, 0, 0.5], ["Cr", "1a", 0, 0, 0], ["Ga", "2d", "1/3", "2/3", 0.5]], "relaxed_in": "r²SCAN", "starting_structure": "a calculated one from the Alexandria database"}, "values": {"unscreened_plasma_energy_of_free_electrons_eV": 3.9, "least_unscreened_plasma_energy_over_polarisations_eV": 2.52, "polarisation_of_plasmon_and_onset": "along c", "lowest_plasmon_eV": 20.63, "interband_onset_eV": null, "reflectance_percent": {"450 nm": 51, "550 nm": 54, "633 nm": 56, "650 nm": 58}, "permittivity_at_633_nm": {"ε1": 2.1, "ε2": 25}, "interband_ε2": {"0.5 eV": 64, "0.75 eV": 34, "1 eV": 33, "1.25 eV": 28, "1.5 eV": 27, "2 eV": 24, "3 eV": 16, "5 eV": 13}, "colour_CIELAB": {"L*": 78, "a*": 1, "b*": 3, "C*": 3}, "sunlight_absorbed_by_an_opaque_piece_percent": 43, "daylight_through_a_10_nm_film_percent": 19, "width_of_hyperbolic_range_eV": 0.0, "absorption_of_a_small_sphere_in_water_um2_per_um3": {"400 to 700 nm": 12, "700 to 1350 nm": 4.2}, "mean_interband_ε2_from_800_to_2500_nm": 35}, "ground_state": {"method": "r²SCAN", "program": "dft", "energy_above_hull_meV_per_atom": 98, "magnetic_order": "none"}, "notes_on_the_results": {"notes": ["The free electrons' plasma energy is 3.90 eV (2.5 across c and 5.7 along c). The plasmon is given for light polarised along c, where the crystal conducts best. That polarisation's ε₁ first rises through zero at 1.20 eV, but with an ε₂ of 27 that is too damped to count as a plasmon. The lowest zero that is sharp, or has little loss, is the plasmon at 20.63 eV.", "For light polarised along c, the ε₂ of the transitions between bands is already over 1 at 0.3 eV, the lowest energy that is looked at, so no onset is given. A clear window, in which it stays under 1 just above the plasmon, is looked for only where the plasmon lies under 5 eV.", "At 633 nm, by axis, ε is 4.2 + 27i across c and −2.1 + 21i along c.", "The absorption of a small sphere of it in water has no strong, clear peak between 0.5 and 5 eV, but rises to 39 μm² per μm³ by 5 eV. The sphere's plasmon needs ε₁ near −3.5 and a small ε₂.", "From 3.61 eV to 4.75 eV, ε₁ is negative for one polarisation and positive for another, and that is the widest of several such stretches. But to count as hyperbolic it has to be larger in size than ε₂ in both, and no such range is 0.05 eV wide. Within that stretch it comes nearest at 3.93 eV, where ε is 1.9 + 15i across c and −2.0 + 15i along c."]}, "run_times": {"this_property": ["r²SCAN single point with independent-particle optics (9 atoms, 504 k-points, 142 bands, k·p interpolation between the k-points): 2.0 min on 4 vCPUs (Intel Xeon)."]}}